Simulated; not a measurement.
{"formula": "Ca3N2", "space_group": "R-3c", "property": "point defect", "of": {"defect": "Co on Ca's site"}, "method": {"name": "HSE06 supercell at one k-point, with the atoms held where r²SCAN left them after a search in PBEsol, and corrected for its size", "program": "VASP 6.6.1, with our DFT code for the band gap and the permittivities, and pydefect 0.10.1 for the correction", "known_error": "Twelve levels of V to Ni in five semiconductors, none an oxide or halide, lay 0.2 eV too near the valence band on average and up to 0.75."}, "notes": ["Charges from +3 to −1 were calculated, in a supercell of 60 atoms whose images lie 10.9 Å apart. There, at one mean-value k-point, away from Γ, VASP relaxed 34 defect structures with PBEsol, and then, with r²SCAN, the best at each charge that the defect held. A relaxation stops, often at its first step in the second functional, once it is predicted to gain under 4 meV more in the first or 8 meV in the second, and that gain is counted. One that runs out of steps may have up to 50 meV left. The size correction (after Kumagai and Oba) uses a static permittivity of 13 to 20 by axis.", "VASP then ran HSE06 on five of the defect's structures and on the perfect cell, with the atoms held. Those are the states that were stable in r²SCAN or might become so, with any other spin that lay lowest in PBEsol but that neither of the two could hold, and the hybrid hasn't tested any other charge. The valence-band top is the perfect cell's highest level, moved by r²SCAN's step from its k-point to the true top, and the gap of 1.7 eV is HSE06's by our DFT code.", "Where Co has a partly filled d or f shell, its levels are less sure, since its structures and spins come from semilocal functionals, and a hybrid too can misplace such a shell.", "Only the nearest neighbours are listed, so longer bonds may be left out.", "The remaining notes are on the crystal's structure and ground state.", "A real form can lie above another if it is made at high pressure or temperature. DFT can also misrank two forms, as r²SCAN puts rutile above anatase, and hcp Co above bcc.", "The gap in r²SCAN is typically 20 to 30% too narrow, by our tests."], "caution": "Some of these results are doubtful; see the notes after them.", "values": {"host_band_gap_eV": 1.72, "stable_charges": [3, 1, 0, -1], "transition_levels": [{"charges": "+3/+1", "above_valence_band_eV": 0.46, "below_conduction_band_eV": 1.25}, {"charges": "+1/0", "above_valence_band_eV": 0.84, "below_conduction_band_eV": 0.87}, {"charges": "0/-1", "above_valence_band_eV": 1.55, "below_conduction_band_eV": 0.17}]}, "structure": {"cell": {"a": 6.162, "c": 16.507}, "sites": [["Ca", "18e", 0.2991, 0, 0.25], ["N", "12c", 0, 0, 0.1461]], "relaxed_in": "r²SCAN", "starting_structure": "a calculated one from the Materials Project"}, "ground_state": {"method": "r²SCAN", "program": "our DFT code", "energy_above_hull_meV_per_atom": 17, "magnetic_order": "none"}, "notes_on_the_results": {"notes": ["As the Fermi level rises through the gap, the defect's charge goes from +3 to +1, then 0, then −1. (+3/+1) lies 0.46 eV above the valence-band top and 1.25 eV below the conduction-band bottom. It takes more than one electron at once (negative U), and there the charge +2 lies 0.26 eV higher. (+1/0) lies 0.84 eV above the valence-band top and 0.87 eV below the conduction-band bottom. (0/−1) lies 1.55 eV above the valence-band top and 0.17 eV below the conduction-band bottom.", "Counting from the valence-band top, the study from r²SCAN's energies, in the same gap, has (+3/+2) at 0.40 eV; (+2/+1) at 0.63 eV; (+1/0) at 1.05 eV; (0/−1) at 1.52 eV.", "At a charge of +1, with four unpaired electrons and 77% of the atoms' spin on one Co, it has 3 N at 1.87 to 1.94 Å, where Ca had 4 N at 2.40 to 2.52 Å (of which 1 N is now 3.33 Å away), and lies 0.5 Å off the site. At a charge of 0, with three unpaired electrons and 85% of the atoms' spin on one Co, it has 2 N at 1.83 Å, where Ca had 4 N at 2.40 to 2.52 Å (of which 2 N are now 3.16 to 3.40 Å away), and lies 0.7 Å off the site. At a charge of −1, with two unpaired electrons and 91% of the atoms' spin on one Co, it has 2 N at 1.88 Å, where Ca had 4 N at 2.40 to 2.52 Å (of which 2 N are now 3.53 Å away), and lies 0.9 Å off the site. At a charge of +3, with four unpaired electrons and 72% of the atoms' spin on one Co, it has 3 N at 1.79 to 1.82 Å, where Ca had 4 N at 2.40 to 2.52 Å (of which 1 N is now 2.96 Å away), and lies 0.6 Å off the site, and one N atom has moved 2.8 Å off its site, and two N have formed a bond of 1.35 Å.", "At a charge of +3, HSE06 leaves a force of 1.8 eV/Å, net of any in the perfect cell, on an atom, so that state might gain up to some tenths of an eV by relaxing.", "In r²SCAN another spin lay about as low at a charge of +3 and +2. The hybrid may not have been run with that spin, so such a charge may be more stable than it seems here.", "The remaining notes are on the crystal's structure and ground state.", "The crystal lies 17 meV per atom above another structure of this formula, one from the Materials Project in space group Ia-3."]}, "run_times": {"this_property": ["Our DFT code, r²SCAN single point (10 atoms, 4×4×4 k-mesh): 5 s on 4 vCPUs (Intel Xeon 6975P-C).", "Our DFT code, HSE06 single point with band energies (10 atoms, 108 k-points, bands at 1 k-point): 48 s on 16 vCPUs (Intel Xeon).", "Our DFT code, r²SCAN single point with band energies (10 atoms, 100 k-points, bands at 4 k-points): 6 s on 4 vCPUs (Intel Xeon).", "Our DFT code, r²SCAN DFPT Γ-point phonons, permittivity and Born charges with their ground state (10 atoms, 5×5×5 k-mesh, further k-points of its own for the field's response): 27 s on 16 vCPUs (AMD EPYC).", "pydefect, finite-size charge corrections, 39 runs: 2 to 4 s each on 4 vCPUs, summing to 1.7 min.", "Its runs, timed or not, include those on the perfect crystal, and the semilocal search for the defect's structures."]}}